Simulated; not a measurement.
{"formula": "C9H4MnN2O4", "space_group": "P2_1/c", "property": "surface energy and band edges", "of": {"face": "(0 0 1)", "termination": "H (out of CH2), with N (out of NH) at 0.49 Å, C at 0.63 Å, H (out of NH) at 1.34 Å, C at 1.51 Å, N at 1.66 Å, CH (out of CH2) at 1.91 Å and C at 2.26 Å beneath it as cut"}, "method": {"name": "r²SCAN+rVV10 on a slab, with HSE06 for the band edges that are marked so", "program": "dft", "known_error": "Magnets with a gap are untested, and on ten faces of other crystals ionisation energies were on average 0.8 eV too low in r²SCAN and 0.4 eV off in HSE06, and up to 1.7 and 1.1 too low."}, "notes": ["The slab was started in the crystal's magnetic order, and no other was tried at the face.", "Layers, chains or molecules can stay where the learned potential left them, with forces under the limit, so the outer atoms' moves are unsure.", "The moments are sizes, for each element's outermost atoms, however deep those lie. Each is within a sphere whose radius is about 0.4 of its atom's shortest bond, so a change in that bond at the face changes the value by that alone.", "The cut isn't flat, but goes round some atoms.", "The cut breaks 3.3 Mn–N (2.13 Å) bonds per nm², for the two new faces together.", "The slab's atoms weren't shaken in DFT, so any distortion that orders the orbitals at the face may have been missed. In our tests with a U on six faces whose ions have a choice of orbitals, shaking lowered two surface energies, by 12 and 23%.", "The slab is bare and stoichiometric. A learned potential (PET-OMat) chose its cut and starting positions, from which r²SCAN+rVV10 relaxed it, with its middle held. A reconstruction may have been missed.", "The remaining notes are on the crystal's structure and ground state.", "Without a U, the gap in r²SCAN+rVV10 of a compound with moments on an open d shell can be several times too narrow.", "r²SCAN+rVV10 can choose the wrong magnetic order, or give one to a crystal that really has none."], "structure": {"cell": {"a": 10.19, "b": 5.897, "c": 15.686, "beta": 122.75}, "sites": [["Mn", "4e", 0.0777, 0.2149, 0.3335], ["C", "4e", 0.142, 0.6034, 0.4787], ["C", "4e", 0.1853, 0.0726, 0.7017], ["C", "4e", 0.2506, 0.6381, 0.8086], ["C", "4e", 0.3463, 0.015, 0.7879], ["C", "4e", 0.3582, 0.0822, 0.0458], ["C", "4e", 0.3756, 0.689, 0.3431], ["C", "4e", 0.3882, 0.6183, 0.6026], ["C", "4e", 0.4649, 0.1696, 0.8135], ["C", "4e", 0.4765, 0.2386, 0.0735], ["O", "4e", 0.0763, 0.4165, 0.2212], ["O", "4e", 0.1386, 0.6347, 0.7162], ["O", "4e", 0.1607, 0.1098, 0.6168], ["O", "4e", 0.263, 0.4969, 0.8732], ["N", "4e", 0.2019, 0.0856, 0.9679], ["N", "4e", 0.2483, 0.7307, 0.5572], ["H", "4e", 0.0216, 0.6556, 0.4312], ["H", "4e", 0.2249, 0.6176, 0.0791], ["H", "4e", 0.4421, 0.1756, 0.2703], ["H", "4e", 0.4539, 0.1038, 0.5327]], "relaxed_in": "r²SCAN+rVV10", "starting_structure": "a measured one from the Crystallography Open Database", "slab": {"atoms": 160, "thickness_A": 26.4, "surface_cell": {"a": 5.9, "b": 10.19, "gamma": 90.0}}}, "values": {"surface_energy_J_per_m2": 0.47, "ionisation_energy_eV": 5.95, "electron_affinity_eV": 3.58, "ionisation_energy_hse06_eV": 7.08, "electron_affinity_hse06_eV": 3.15, "gap_at_face_eV": 2.37, "tensile_surface_stress_averaged_over_directions_N_per_m": -0.1, "outer_atoms_move_out_from_slab_middle_A": {"H": 0.2}, "moment_within_spheres_of_topmost_atoms_μB": {"Mn": 4.03}, "their_moment_within_spheres_in_the_crystal_μB": {"Mn": 4.06}}, "ground_state": {"method": "r²SCAN+rVV10", "program": "dft", "energy_above_hull_meV_per_atom": 172, "magnetic_order": "antiferromagnetic"}, "run_times": {"this_property": ["The learned potential PET-OMat, first guess at the structure, which DFT may not use (80 atoms): 41 s on 4 vCPUs (AMD EPYC).", "The learned potential PET-OMat, screening and relaxations of candidate slabs, 5 runs: from 8 s (at most 96 atoms) to 16 min (at most 200 atoms, 1 face) on 16 vCPUs (AMD EPYC), summing to 44 min.", "r²SCAN+rVV10 relaxation in a fixed cell, 6 runs (spin-polarised, cell with vacuum): from 1.8 min (80 atoms, 6 k-points, 7 steps) to 14 min (240 atoms, 3 k-points, 10 steps) on 16 vCPUs (Intel Xeon), summing to 35 min.", "r²SCAN+rVV10 single point, 12 runs (spin-polarised): from 25 s (80 atoms, 6 k-points, cell with vacuum) to 6.3 min (240 atoms, 8 k-points, cell with vacuum) on 16 vCPUs, summing to 25 min.", "r²SCAN+rVV10 single point with band energies, 4 runs (spin-polarised): from 27 s (80 atoms, 12 k-points, bands at 1 k-point) to 14 min (240 atoms, 8 k-points, bands at 18 k-points, cell with vacuum) on 16 vCPUs (Intel Xeon), summing to 33 min.", "HSE06 single point with band energies (80 atoms, 12 k-points, bands at 2 k-points, spin-polarised): 2.5 min on 32 vCPUs (Intel Xeon).", "HSE06 single point, 3 runs (spin-polarised, cell with vacuum): from 6.0 min (80 atoms, 6 k-points) to 21 min (160 atoms, 3 k-points) on 16 vCPUs (Intel Xeon), summing to 38 min.", "Together these used 48 vCPU-hours.", "These runs were for 3 cuts of its faces together."]}}